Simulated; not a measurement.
{"formula": "Li2MnSnS4", "space_group": "Pna2_1", "property": "magnetic ordering temperature, exchange couplings and magnons", "method": {"name": "r²SCAN fit to collinear orders' energies, with a classical Monte Carlo", "program": "The DFT code and UppASD 6.0.2", "known_error": "On insulators in our tests, it came within a quarter of the measured ordering temperature for 8 of 17, and was mostly too high."}, "notes": ["The couplings are from the energies of collinear orders, with the relaxed crystal held. 15 runs were made, in cells of up to 64 atoms. The k-meshes have 8 to 18 points.", "The model leaves out anisotropy, which can hold a collinear order against a small gain.", "The Curie–Weiss temperature is much rougher than an ordering temperature, and can have the wrong sign where couplings compete.", "A coupling's neighbours are the number of such pairs that an atom of its first site has, on average.", "With the same couplings, quantum spins S would have mean-field and Curie–Weiss temperatures (S + 1)/S times as large as these classical ones.", "For Cr, Mn, Fe and Ni, r²SCAN's couplings are about 1.2 to 2.2 times too strong (judging by Alaei et al., arXiv:2504.15764). Classical spins order too low, which partly hides that in the temperature.", "The values leave out spin–orbit coupling.", "The remaining notes are on the crystal's structure and ground state.", "r²SCAN can choose the wrong magnetic order, or give one to a crystal that really has none."], "caution": "Some of these results are doubtful; see the notes after them.", "structure": {"cell": {"a": 13.689, "b": 8.01, "c": 6.45}, "sites": [["Li", "4a", 0.0803, 0.2467, 0], ["Li", "4a", 0.1648, 0.9977, 0.4978], ["Mn", "4a", 0.1657, 0.4935, 0.4969], ["Sn", "4a", 0.0852, 0.7441, 0.9961], ["S", "4a", 0.0804, 0.2478, 0.6189], ["S", "4a", 0.0887, 0.7439, 0.6226], ["S", "4a", 0.1669, 0.4983, 0.1215], ["S", "4a", 0.1668, 0.9916, 0.1184]], "relaxed_in": "r²SCAN", "starting_structure": "a calculated one from the Materials Project"}, "values": {"neel_temperature_K": null, "mean_field_temperature_K": null, "curie_weiss_temperature_K": -35, "model_keeps_the_order": false, "magnon_bandwidth_meV": null, "mean_spins_with_what_they_induce_μB": {"Mn": 5.0}, "chief_couplings": [{"pair": "Mn–Mn", "distance_Å": 5.57, "neighbours": 2, "spins": "parallel", "J_meV": -0.42}, {"pair": "Mn–Mn", "distance_Å": 5.64, "neighbours": 2, "spins": "opposed", "J_meV": -0.63}, {"pair": "Mn–Mn", "distance_Å": 5.64, "neighbours": 2, "spins": "opposed", "J_meV": -0.07}, {"pair": "Mn–Mn", "distance_Å": 6.45, "neighbours": 2, "spins": "parallel", "J_meV": -0.86}, {"pair": "Mn–Mn", "distance_Å": 7.88, "neighbours": 2, "spins": "opposed", "J_meV": -2.04}, {"pair": "Mn–Mn", "distance_Å": 7.98, "neighbours": 2, "spins": "opposed", "J_meV": -0.27}, {"pair": "Mn–Mn", "distance_Å": 8.01, "neighbours": 2, "spins": "parallel", "J_meV": -0.24}]}, "ground_state": {"method": "r²SCAN", "program": "dft", "energy_above_hull_meV_per_atom": 0, "magnetic_order": "antiferromagnetic"}, "notes_on_the_results": {"notes": ["These values belong to the calculated collinear order, which may well not be the real one, and another order would have others. With no atom moved, an order that alternates from cell to cell lies 1.3 meV per Mn lower than the order that the search found.", "They are fitted to E = −Σ J e·e over pairs of unit vectors, so a positive J favours parallel spins. There are 7 couplings, out to 8.0 Å, which take in those of longer bonds. The fit misses the energies by 0.06 meV per spin, where those energies span 7.4 meV per spin. One of the orders lies 1.4 meV per spin below the calculated order.", "All of one atom's couplings add up to: Mn +2.97 meV. In such a sum each counts as positive where it favours this order. In the model, parallel spins lie 6.0 meV per spin above this order, with the structure held.", "Cooled in UppASD, the model ends in a spiral or canted state, 1.5 meV per spin below this order. That gain is 49.7% of the cooled state's energy. In that state the Mn–Mn pairs at 5.64 Å that are opposed in this order have a mean cosine of 0.00, and the Mn–Mn pairs at 6.45 Å that are parallel in this order have a mean cosine of −1.00.", "In a classical Monte Carlo (UppASD) the cooled state orders at 9.3 K, against 23 K in mean field. Since that state isn't the collinear order that was calculated, neither of its temperatures is given as a value.", "The remaining notes are on the crystal's structure and ground state.", "Without a U, the gap in r²SCAN of a compound with moments on an open d shell can be several times too narrow."]}, "run_times": {"this_property": ["r²SCAN single point, 15 runs (spin-polarised): from 17 s (32 atoms, 18 k-points) to 33 s (64 atoms, 12 k-points) on 16 vCPUs (AMD EPYC), summing to 6.7 min.", "UppASD, classical Heisenberg Monte Carlo temperature scan with the model's ground state (4 spins and 28 couplings per cell, supercells of some thousands of spins): 54 s on 16 vCPUs (Intel Xeon).", "Together these used 2.0 vCPU-hours."]}}